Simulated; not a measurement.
{"material": "amorphous Si₃₉Se₆₁", "family": "infrared chalcogenide glasses", "design": {"base": "Se", "second": "Si", "second_percent": 39, "third": null, "third_percent": 0, "fourth": null, "fourth_percent": 0}, "nominal_atomic_percent": {"Se": 61.0, "Si": 39.0}, "method": "One cell of this glass, which learned potentials quenched from the melt and DFT then relaxed. One cell's values scatter about the glass's. The melts were cooled under a load, which was chosen to bring six trial glasses near their measured densities. So fast a quench leaves more disorder than a real glass has, and the composition may really crystallise or unmix. VASP then calculated the cells in r²SCAN+rVV10 at one k-point, without spin. A cell counts as relaxed if no force is over 0.15 eV/Å. A learned potential proposes how the ions follow a strain or a field, and directions in which it slides are pinned. That can leave one cell's modulus a fifth too high. The moduli are Voigt's averages, an upper bound. Neighbours are counted within 0.4 Å of the sum of their covalent radii but not across four-membered rings, and their means are over the atoms. The mean bond length averages each kind of bond's median. The formation energy is from the elements' crystals and molecules, whose runs had their own cutoff and k-meshes, with no correction. The electrons' responses are plain r²SCAN's. The spectrum is of independent electrons on a finer mesh, with the empty bands raised by HSE06's shift. Tauc's line is fitted where α is 100,000 to 400,000 per cm. The index is at 1550 nm, from that spectrum alone. The index leaves out the defects' absorption, below the Tauc gap or under 0.25 eV in r²SCAN. A nearly gapless cell's index can be a fifth from the others'.", "check_against_measurements": {"summary": "Against measurements on chalcogenide films and glasses, this method's mean error, and its root-mean-square error in a change, were: density 3% low and 4% (32 cases, and 1 with no value); Young's modulus 14% low and 20% (32 cases); index 7% high and 11% (18 cases); dielectric constant κ 4% high and 24% (8 cases, and 2 with no value); Tauc gap 22% low and 29% (27 cases). Over amorphous materials of all sorts, they were 1% high and 2% for 50 bond lengths, and 1% high and 13% for 53 coordination numbers. Between like materials the Tauc gap did no better than predicting no change. There were too few cases to judge dielectric constant κ. No formation energy or thermal conductivity was compared.", "properties": {"density": {"bar": "met", "least_change_taken_as_resolved": "10%"}, "Young's modulus": {"bar": "missed, with an error in a change of 20%, against a bar of 13% and 44% for predicting no change", "least_change_taken_as_resolved": "22%"}, "refractive index": {"bar": "missed, with an error in a change of 11%, against a bar of 3.5% and 22% for predicting no change", "least_change_taken_as_resolved": "13%"}, "mean bond length": {"bar": "missed, with an error in a change of 2.7% among films, against a bar of 2% and 22% for predicting no change", "least_change_taken_as_resolved": "4%"}, "mean coordination number": {"bar": "missed, with an error in a change of 13% (15% among films), against a bar of 10% and 69% for predicting no change", "least_change_taken_as_resolved": "17%"}}, "failed": {"Tauc gap, between like materials": "an error in a change of 29%, against a bar of 9% and 24% for predicting no change"}}, "atoms_in_the_cell": {"Se": 61, "Si": 39}, "density_g_per_cm3": 3.091, "youngs_modulus_gpa": 10.873, "mean_coordination": 2.78, "mean_bond_length_angstrom": 2.297, "formation_energy_ev_per_atom": -0.333, "static_dielectric_constant": 6.079, "refractive_index": 2.172, "tauc_gap_ev": 2.577, "bulk_modulus_gpa": 11.32, "shear_modulus_gpa": 4.057, "electronic_dielectric_constant": 4.6, "hse06_gap_between_levels_at_gamma_ev": 1.428, "failures": [], "structure_from_the_learned_potential": {"cubic_cell_side_angstrom": 14.692, "positions_angstrom": {"Se": [[5.042, 4.33, 13.264], [5.142, 14.687, 8.242], [12.136, 14.175, 0.173], [5.167, 4.436, 5.366], [4.872, 4.717, 9.461], [0.168, 4.481, 10.949], [11.691, 4.18, 12.968], [14.076, 5.97, 4.318], [4.276, 8.271, 9.845], [12.993, 10.603, 10.197], [12.024, 10.664, 1.849], [11.161, 0.034, 11.261], [7.969, 6.396, 8.962], [3.101, 1.842, 11.02], [9.582, 9.997, 8.471], [1.915, 1.721, 2.901], [0.401, 8.036, 9.616], [0.525, 13.499, 6.509], [14.654, 13.993, 10.551], [5.09, 8.698, 3.124], [14.162, 9.722, 13.704], [9.55, 13.168, 2.636], [1.233, 2.647, 14.069], [8.841, 6.651, 13.038], [9.007, 9.288, 2.888], [5.51, 2.886, 1.864], [3.146, 10.974, 14.577], [0.99, 8.658, 2.043], [1.215, 8.592, 5.606], [9.704, 11.971, 13.644], [10.584, 6.813, 6.23], [5.998, 10.937, 8.416], [8.14, 2.774, 4.66], [2.894, 10.834, 7.698], [11.66, 7.096, 0.844], [12.592, 1.71, 8.5], [3.382, 7.65, 13.989], [1.489, 5.144, 7.356], [8.243, 13.106, 9.93], [12.329, 7.418, 11.789], [1.85, 10.898, 11.249], [12.691, 10.9, 5.241], [7.847, 6.047, 3.162], [6.64, 1.867, 11.126], [11.751, 12.814, 8.08], [6.497, 11.554, 1.194], [7.02, 8.261, 6.091], [13.571, 3.346, 2.117], [14.634, 6.158, 14.229], [2.484, 5.209, 2.046], [3.985, 14.395, 0.62], [7.348, 9.78, 11.635], [0.167, 2.342, 5.672], [12.071, 14.561, 4.895], [0.513, 12.494, 1.591], [4.951, 0.582, 4.415], [3.399, 11.968, 3.569], [6.877, 11.714, 4.697], [11.55, 3.354, 5.32], [11.811, 4.845, 9.08], [4.84, 13.178, 11.397]], "Si": [[11.061, 6.356, 13.427], [3.483, 6.198, 10.467], [8.317, 6.489, 6.69], [14.24, 9.853, 6.585], [5.394, 10.964, 3.114], [10.744, 9.93, 12.98], [6.002, 12.957, 9.431], [13.493, 7.966, 7.788], [4.887, 3.283, 11.252], [11.753, 13.189, 12.832], [4.083, 1.205, 2.376], [0.124, 6.716, 6.322], [2.826, 12.624, 1.464], [7.893, 10.874, 9.678], [0.729, 11.557, 7.684], [7.215, 8.139, 3.818], [12.758, 1.634, 6.179], [1.061, 10.49, 0.667], [12.627, 14.357, 9.477], [13.597, 3.75, 4.391], [2.45, 9.566, 9.515], [8.097, 11.377, 2.817], [11.401, 7.025, 8.367], [4.88, 0.55, 10.454], [1.254, 4.709, 13.112], [10.881, 12.439, 0.977], [3.339, 5.734, 12.747], [9.592, 7.949, 9.487], [0.215, 11.828, 9.918], [12.033, 9.214, 0.106], [7.41, 4.91, 5.129], [1.734, 6.914, 0.711], [12.666, 11.061, 12.333], [5.918, 2.639, 4.13], [13.026, 12.963, 6.175], [9.25, 8.517, 11.744], [1.126, 3.387, 1.575], [1.408, 5.954, 9.444], [12.583, 5.237, 11.154]]}}, "structure_relaxed_by_dft": {"cubic_cell_side_angstrom": 14.7, "positions_angstrom": {"Se": [[5.19, 4.743, 13.269], [5.48, 0.151, 8.585], [12.226, 14.148, 0.086], [5.049, 4.496, 5.295], [4.876, 4.645, 9.486], [0.553, 3.848, 10.936], [11.486, 4.237, 13.076], [14.091, 5.794, 4.393], [4.116, 8.156, 9.273], [13.389, 10.411, 10.189], [11.812, 10.744, 1.806], [11.312, 0.114, 11.212], [7.858, 6.393, 8.94], [3.473, 1.814, 11.432], [9.65, 9.869, 8.547], [2.041, 2.048, 3.052], [14.687, 7.394, 9.922], [0.417, 13.346, 6.389], [0.045, 13.894, 10.553], [4.983, 8.901, 3.24], [14.077, 9.882, 13.687], [9.471, 13.324, 2.508], [1.49, 2.704, 14.157], [8.722, 6.795, 13.279], [8.888, 9.45, 2.836], [5.55, 2.957, 1.769], [2.93, 11.174, 14.581], [0.83, 8.698, 1.93], [1.226, 8.375, 5.691], [9.65, 12.178, 13.524], [10.504, 6.675, 6.226], [6.0, 11.091, 8.533], [8.1, 2.969, 4.617], [3.122, 11.078, 7.282], [11.684, 7.193, 0.895], [12.637, 1.592, 8.419], [3.252, 7.83, 13.854], [1.377, 4.837, 7.383], [8.539, 12.951, 10.019], [12.135, 7.657, 11.976], [2.339, 10.978, 11.011], [12.677, 10.579, 5.422], [7.692, 6.236, 3.164], [6.975, 2.153, 11.37], [11.789, 12.648, 8.222], [6.338, 11.761, 1.247], [7.07, 8.447, 6.136], [13.605, 3.385, 2.012], [14.613, 6.124, 13.958], [2.399, 5.443, 1.975], [3.751, 14.516, 0.649], [7.183, 9.623, 11.534], [0.078, 2.045, 5.508], [11.878, 14.277, 4.99], [0.361, 12.528, 1.802], [5.004, 0.67, 4.347], [3.29, 12.121, 3.665], [6.858, 11.903, 4.728], [11.506, 3.113, 5.177], [11.678, 4.705, 9.211], [5.337, 13.302, 11.744]], "Si": [[10.981, 6.363, 13.505], [3.42, 6.237, 10.259], [8.251, 6.564, 6.696], [14.331, 9.635, 6.795], [5.304, 11.166, 3.199], [10.874, 9.687, 12.724], [6.272, 13.032, 9.659], [13.503, 7.703, 7.961], [5.11, 3.44, 11.416], [11.66, 13.205, 12.777], [4.081, 1.334, 2.351], [0.113, 6.501, 6.432], [2.663, 12.72, 1.558], [7.935, 10.784, 9.693], [0.923, 11.411, 7.608], [7.13, 8.337, 3.857], [12.687, 1.396, 6.119], [0.862, 10.625, 0.67], [12.745, 14.268, 9.459], [13.572, 3.582, 4.322], [2.267, 9.621, 9.01], [8.017, 11.564, 2.796], [11.364, 6.797, 8.374], [5.307, 0.666, 10.819], [1.367, 4.659, 12.969], [10.769, 12.539, 0.82], [3.349, 5.912, 12.607], [9.6, 7.809, 9.537], [0.559, 11.75, 9.882], [11.914, 9.279, 0.07], [7.272, 5.065, 5.117], [1.596, 7.02, 0.52], [12.634, 11.106, 12.146], [5.905, 2.755, 4.05], [12.965, 12.705, 6.243], [9.12, 8.466, 11.774], [1.165, 3.534, 1.561], [1.316, 5.58, 9.52], [12.817, 5.303, 11.215]]}}, "run_times": ["melt and quench on a learned NEP in LAMMPS, and an anneal on PET-MAD-S 1.6, 6 runs (100 atoms): 1,031 to 1,505 s each on 4 vCPUs (AMD EPYC).", "r²SCAN+rVV10 relaxation in VASP, 6 runs (100 atoms): 399 to 1,970 s each on 16 vCPUs (AMD EPYC, Intel Xeon).", "r²SCAN response to a field in VASP, 4 runs (100 atoms): 1,437 to 5,219 s each on 16 vCPUs (AMD EPYC, Intel Xeon).", "r²SCAN+rVV10 force constants in VASP, 4 runs (100 atoms): 673 to 1,592 s each on 16 vCPUs (AMD EPYC, Intel Xeon).", "r²SCAN+rVV10 elastic constants in VASP, 6 runs (100 atoms): 1,010 to 1,741 s each on 16 vCPUs (AMD EPYC).", "HSE06 levels in VASP, 4 runs (100 atoms): 133 to 273 s each on 16 vCPUs (AMD EPYC).", "r²SCAN optical spectrum in VASP, 4 runs (100 atoms): 371 to 1,166 s each on 16 vCPUs (AMD EPYC)."]}